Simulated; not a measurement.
{"formula": "C6H11Cd2Cl5N2O3", "space_group": "P-1", "property": "refractive index and optical absorption", "method": {"name": "r²SCAN+rVV10 by independent particles, moved to HSE06's gap, without excitons, local fields, phonons or spin–orbit coupling", "program": "dft", "known_error": "In our tests on 54 crystals with direct gaps over 1.2 eV, it missed the refractive index measured below the gap by 3% on average, while Abbe numbers were about a quarter too high, and absorption near the edge was often only half the measured."}, "notes": ["Local fields would lower the index and the absorption most for light polarised perpendicular to its chains.", "Coordinates of k are in the reciprocal axes of the conventional cell.", "The remaining notes are on the crystal's structure and ground state.", "The gap in r²SCAN+rVV10 is typically 20 to 30% too narrow, by our tests."], "structure": {"cell": {"a": 7.478, "b": 10.089, "c": 10.269, "alpha": 73.44, "beta": 81.41, "gamma": 84.9}, "sites": [["N", "2i", 0.1843, 0.1914, 0.4764], ["N", "2i", 0.2366, -0.0084, 0.4371], ["H", "2i", -0.0118, 0.1005, 0.0844], ["H", "2i", 0.0348, 0.3546, 0.5345], ["H", "2i", 0.106, 0.3867, 0.3563], ["H", "2i", 0.1603, 0.1666, 0.2775], ["H", "2i", 0.2354, 0.132, 0.6866], ["H", "2i", 0.2154, 0.7886, 0.4323], ["H", "2i", 0.1855, 0.0562, 0.0314], ["H", "2i", 0.1936, 0.9179, 0.2751], ["H", "2i", 0.3033, 0.8748, 0.6364], ["H", "2i", 0.3781, 0.5703, 0.5118], ["H", "2i", 0.4096, 0.8711, 0.3314], ["Cd", "2i", 0.1517, 0.3511, 0.955], ["Cd", "2i", 0.3489, 0.6714, 0.0328], ["C", "2i", 0.1459, 0.3384, 0.458], ["C", "2i", 0.1893, 0.1237, 0.3814], ["C", "2i", 0.2305, 0.0999, 0.5958], ["C", "2i", 0.264, 0.974, 0.571], ["C", "2i", 0.2657, 0.8853, 0.3641], ["C", "2i", 0.3103, 0.4073, 0.4731], ["O", "2i", 0.1158, 0.1188, 0.0804], ["O", "2i", 0.2672, 0.5263, 0.4983], ["O", "2i", 0.4634, 0.3537, 0.4635], ["Cl", "2i", 0.0626, 0.6763, 0.2081], ["Cl", "2i", 0.1333, 0.6245, 0.8583], ["Cl", "2i", 0.3106, 0.9265, 0.9096], ["Cl", "2i", 0.3618, 0.3866, 0.1282], ["Cl", "2i", 0.4359, 0.316, 0.7975]], "relaxed_in": "r²SCAN+rVV10", "starting_structure": "a measured one from the Crystallography Open Database"}, "values": {"refractive_index_at_long_wavelengths": 1.71, "electronic_permittivity": 2.93, "refractive_index_at_589_nm": 1.74, "refractive_index_at_589_nm_by_polarisation": {"at 41° from a": 1.69, "at 37° from c": 1.74, "at 24° from b": 1.78}, "birefringence_at_long_wavelengths": 0.088, "birefringence_at_589_nm": 0.095, "abbe_number": 41, "onset_of_direct_absorption_at_1_per_μm_eV": 5.7, "onset_above_band_gap_eV": 0.13, "onset_of_direct_absorption_at_10_per_μm_eV": 5.81, "direct_absorption_at_589_nm_per_μm": 0, "efficiency_of_an_ideal_solar_cell_0.5_μm_thick_by_direct_absorption_percent": 0.0}, "ground_state": {"method": "r²SCAN+rVV10", "program": "dft", "energy_above_hull_meV_per_atom": 146, "magnetic_order": "none"}, "notes_on_the_results": {"notes": ["Every transition is moved up by 0.86 eV, which makes the least direct gap 5.58 eV, as in HSE06. That is also its band gap, to within 0.02 eV.", "The transition across r²SCAN+rVV10's least direct gap, at the zone-boundary point k = (0, 0.5, 0), is weak: its Kane energy 2|p|²/m is 0.02 eV, as a mean over polarisations. The first transition at that point whose mean Kane energy is 1 eV or more lies 0.91 eV higher.", "Some polarisation reaches 1 per μm at 5.69 eV, and at 5.78 eV all of them do, a spread of 0.09 eV. The first polarisation lies at 50° from c and the last at 30° from a, 85° apart.", "Up to 13 eV, the mean ε₂, smoothed by 0.1 eV, has peaks of 2.3 at 6.9 eV, 3.2 at 8.4 eV, 3.2 at 9.0 eV and 3.2 at 11.9 eV.", "The onsets share the error of HSE06's gap. In our tests on crystals other than halides to which it gave 4 to 6 eV, HSE06 missed 14 measured band gaps by 0.4 eV on average, nearly always too narrow, and 28 edges of absorption by as much, either way.", "The remaining notes are on the crystal's structure and ground state.", "Its volume ends 5% smaller than in the measured structure from which it began. The calculation leaves out thermal and zero-point expansion."]}, "run_times": {"this_property": ["HSE06 single point with band energies (58 atoms, 8 k-points, bands at 4 k-points): 34 s on 32 vCPUs (AMD EPYC).", "r²SCAN+rVV10 single point with independent-particle optics (58 atoms, 24 k-points, 300 bands, k·p interpolation between the k-points): 62 s on 16 vCPUs (AMD EPYC).", "r²SCAN+rVV10 single point with independent-particle optics (58 atoms, 24 k-points, 1 k-point for the optics, 104 empty bands): 44 s on 16 vCPUs (AMD EPYC).", "Together these used 46 vCPU-minutes."]}}